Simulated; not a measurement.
{"formula": "WTe2", "space_group": "Pmn2_1", "property": "relaxed structure and ground state", "method": {"name": "B3LYP", "program": "dft", "in_general": "The crystal is relaxed with density functional theory in a plane-wave PAW code, using B3LYP, a hybrid functional that was fitted to molecules, with a fifth of exact exchange, with spin. DFT starts from a learned potential's guess (PET-MAD or PET-OMat) where that lies near the starting structure, and from the starting structure too where the guess goes far. A few collinear magnetic orders are tried wherever a moment survives, and the relaxation keeps the starting symmetry unless such an order lowers it. All this is at 0 K, for perfectly ordered crystals, without zero-point energy, spin–orbit coupling, a Hubbard U or long-range dispersion forces. Here r²SCAN relaxes each crystal first and searches its magnetic orders. B3LYP then relaxes it again on a coarser k-mesh, and its energy is corrected to the usual mesh by the change that r²SCAN shows between the two. In HSE06, where we tested it, that leaves an error of about 2 meV per atom in an insulator, and up to 20 in a metal. Where both functionals give a crystal no moments and a gap of over 0.15 eV, and r²SCAN shows that the coarser mesh displaces its structure, that is corrected in the same way."}, "caution": "Some of these results are doubtful; see the notes after them.", "values": {"volume_Å3_per_atom": 48.88, "density_g_per_cm3": 4.97, "formation_energy_eV_per_atom": -0.102, "magnetic_order": "none"}, "structure": {"cell": {"a": 3.574, "b": 6.378, "c": 25.727}, "sites": [["W", "2a", 0, 0.0573, 0], ["W", "2a", 0, 0.5872, 0.4921], ["Te", "2a", 0, 0.1899, 0.439], ["Te", "2a", 0, 0.3176, 0.9156], ["Te", "2a", 0, 0.66, 0.053], ["Te", "2a", 0, 0.8474, 0.5765]], "relaxed_in": "B3LYP", "starting_structure": "a calculated one from the Materials Project", "before_relaxation": {"space_group": "Pmn2_1", "cell": {"a": 3.519, "b": 6.302, "c": 15.006}, "sites": [["W", "2a", 0, 0.044, 0], ["W", "2a", 0, 0.6004, 0.4856], ["Te", "2a", 0, 0.2042, 0.3955], ["Te", "2a", 0, 0.3027, 0.8545], ["Te", "2a", 0, 0.648, 0.0901], ["Te", "2a", 0, 0.8577, 0.6312]]}}, "notes_on_the_results": {"notes": ["Relaxed WTe₂: space group Pmn2_1, 12 atoms in the primitive cell, 48.88 Å³ per atom, 4.97 g/cm³", "Neighbours: W1 has 6 Te (3 at 2.73, 2 at 2.85 and 1 at 2.88 Å) and 2 W at 2.89 Å [WTe₆ octahedron, angles 77 to 116°]. W2 has 6 Te (3 at 2.73, 2 at 2.85 and 1 at 2.88 Å) and 2 W at 2.89 Å [WTe₆ octahedron, angles 77 to 116°]. Te1 has 3 W (2 at 2.85 and 1 at 2.88 Å). Te2 has 3 W at 2.73 Å. Te3 has 3 W (2 at 2.85 and 1 at 2.88 Å). Te4 has 3 W at 2.73 Å.", "The strongest bonds, judged by their lengths, form layers.", "Formation energy: −0.102 eV per atom, from bcc W (space group Im-3m) and trigonal Te (space group P3_121).", "Magnetism: no moments. No lower state with moments came from a search in r²SCAN, or from a start with high spins in B3LYP.", "r²SCAN had relaxed the crystal to 27.86 Å³ per atom.", "Band gap (B3LYP): not settled. The run ends with no gap, but an unscreened hybrid keeps a slight overlap of bands that its start had, so a gap of a few tenths of an eV isn't ruled out."], "on_the_method": {"caveats": ["Its layers, chains or molecules are all but unbound in this functional, so its volume probably depends on where the relaxation stopped."]}}, "run_times": {"this_calculation": ["r²SCAN single point, 5 runs (12 atoms): from 11 s (24 k-points, cell with vacuum) to 35 s (100 k-points, spin-polarised, light settings) on 4 vCPUs (AMD EPYC), summing to 2.0 min.", "r²SCAN single point (12 atoms, 140 k-points, cell with vacuum): 58 s on 16 vCPUs (Intel Xeon).", "r²SCAN relaxation, 3 runs (12 atoms): from 9 s (120 k-points, 2 steps) to 29 s (120 k-points, 9 steps) on 16 vCPUs (AMD EPYC), summing to 66 s.", "r²SCAN+U single point, 4 runs (12 atoms): from 9 s (36 k-points, light settings) to 25 s (120 k-points) on 4 vCPUs (AMD EPYC), summing to 73 s.", "r²SCAN+U single point (12 atoms, 294 k-points): 23 s on 16 vCPUs (Intel Xeon).", "B3LYP single point, 2 runs (12 atoms, 32 k-points): 41 s and 77 s (spin-polarised) on 16 vCPUs (AMD EPYC).", "B3LYP single point (12 atoms, 30 k-points): 40 s on 32 vCPUs (AMD EPYC).", "B3LYP single point, 2 runs (12 atoms, 32 k-points): 1.7 min and 17 min (spin-polarised) on 16 vCPUs.", "B3LYP single point (12 atoms, 30 k-points): 2.6 min on 32 vCPUs (AMD EPYC).", "PBEsol+U single point (12 atoms, 8 k-points, spin-polarised): 7 s on 4 vCPUs (AMD EPYC).", "B3LYP relaxation (12 atoms, 32 k-points, 21 steps): 15 min on 16 vCPUs (Intel Xeon).", "B3LYP relaxation (12 atoms, 24 k-points, cell with vacuum, 10 steps): 1.9 min on 32 vCPUs (AMD EPYC).", "r²SCAN single point with band energies, 3 runs (12 atoms, 80 k-points, cell with vacuum): from 29 s (bands at 29 k-points) to 70 s (bands at 100 k-points) on 16 vCPUs (Intel Xeon), summing to 2.5 min.", "r²SCAN single point with band energies (12 atoms, 80 k-points, bands at 8 k-points, cell with vacuum): 33 s on 4 vCPUs (AMD EPYC).", "B3LYP single point with band energies (12 atoms, 30 k-points, bands at 2 k-points): 64 s on 32 vCPUs (AMD EPYC).", "Together these used 14 vCPU-hours."]}}